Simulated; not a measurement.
{"formula": "La3HfP4", "space_group": "Cmmm", "property": "optical response and colour of a metal", "method": {"name": "r²SCAN", "program": "dft", "known_error": "In our tests on 21 metals, its reflectance near 633 nm missed the measured one by 4 percentage points in the median, but by 19 to 28 in copper, TiN and AuAl₂, and in an earlier test by 38 in VN."}, "notes": ["The spectrum is that of independent particles, without local fields or spin–orbit coupling. The free electrons' damping isn't calculated, but taken as 0.1 eV. The transitions between bands are smeared by 0.1 eV, and their lifetimes, which would smooth peaks and dips, are left out.", "A reflectance is a flat surface's at normal incidence, and the colour is that of its mirror reflection in daylight. They and ε are means over polarisations. The film is free-standing and has that mean ε, and the sunlight is AM1.5G. The sphere is far smaller than the wavelength, and a value for a range is a mean over photon energy.", "r²SCAN misplaces the f levels of La, so the transitions from or to them are unreliable.", "The lowest plasmon is taken as the first energy at which ε₁ rises through zero with an ε₂ under 2, or under 5 if that zero is sharp. The strongest peak of energy loss can lie far higher."], "values": {"unscreened_plasma_energy_of_free_electrons_eV": 3.59, "polarisation_of_plasmon_and_onset": "none, as they are those of the mean ε", "lowest_plasmon_eV": 0.98, "interband_onset_eV": null, "width_of_clear_window_above_plasmon_eV": 0.16, "reflectance_percent": {"450 nm": 36, "550 nm": 35, "633 nm": 35, "650 nm": 34}, "permittivity_at_633_nm": {"ε1": 9.4, "ε2": 8.5}, "interband_ε2": {"0.5 eV": 3.2, "0.75 eV": 0.74, "1 eV": 0.49, "1.25 eV": 2.2, "1.5 eV": 6.4, "2 eV": 8.5, "3 eV": 9.3, "5 eV": 9.9}, "colour_CIELAB": {"L*": 66, "a*": -1, "b*": -1, "C*": 1}, "sunlight_absorbed_by_an_opaque_piece_percent": 63, "daylight_through_a_10_nm_film_percent": 41, "width_of_hyperbolic_range_eV": 0.0, "absorption_of_a_small_sphere_in_water_um2_per_um3": {"400 to 700 nm": 11, "700 to 1350 nm": 5.8}, "mean_interband_ε2_from_800_to_2500_nm": 2.1}, "structure": {"cell": {"a": 8.298, "b": 11.646, "c": 4.111}, "sites": [["La", "2a", 0, 0, 0], ["La", "4f", 0.25, 0.25, 0.5], ["Hf", "2b", 0.5, 0, 0], ["P", "4h", 0.2759, 0, 0.5], ["P", "4i", 0, 0.2656, 0]], "relaxed_in": "r²SCAN", "starting_structure": "a calculated one from the Alexandria database"}, "ground_state": {"method": "r²SCAN", "program": "dft", "energy_above_hull_meV_per_atom": 69, "magnetic_order": "none"}, "notes_on_the_results": {"notes": ["With the transitions between bands, the lowest plasmon lies at 0.98 eV, where the mean ε₁ rises through zero and ε₂, with the free electrons' part, is 1.9.", "Up to 8 eV, the mean ε₂ of the transitions between bands has local peaks of 11 at 2.6 eV and 10 at 4.2 eV. It is already over 1 at 0.3 eV, the lowest energy that is looked at, so no onset is given. But it falls under 1 higher up. Counting only energies below 5 eV, it stays there longest from 0.68 eV, and that stretch ends at 1.14 eV. It stays under 1 from the plasmon up to 1.14 eV, which is a clear window of 0.16 eV.", "Between 0.5 and 5 eV, a small sphere of it in water absorbs with its most prominent peak at 0.89 eV, where its cross-section for each volume is 41 μm² per μm³ and ε is −3.4 + 2.2i. The sphere's plasmon needs ε₁ near −3.5 and a small ε₂.", "From 5.65 eV to 6.92 eV, ε₁ is negative for one polarisation and positive for another, and that is the widest of several such stretches. But to count as hyperbolic it has to be larger in size than ε₂ in both, and no such range is 0.05 eV wide. Within that stretch it comes nearest at 6.76 eV, where ε is 0.63 + 7.4i along a, −1.1 + 7.5i along b and −0.10 + 6.2i along c."]}, "run_times": {"this_property": ["r²SCAN single point with independent-particle optics (8 atoms, 324 k-points, 138 bands, k·p interpolation between the k-points): 2.0 min on 4 vCPUs (AMD EPYC)."]}}